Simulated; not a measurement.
{"formula": "Ta5As4", "space_group": "I4/m", "property": "phonon spectrum", "method": {"name": "harmonic phonons by finite displacements in r²SCAN", "program": "The DFT code for the forces and phonopy 4.13 for the interpolation, with our own scripts for the force constants and sums", "known_error": "In our tests on crystals that r²SCAN makes metals without moments, the entropy at 298 K was typically 2% from the measured one and at worst 13% too low (13 crystals), the highest optical frequency at Γ, without any longitudinal shift, typically 4% and at worst 14% (14), and the zone's boundary wasn't tested."}, "notes": ["The force constants are from frozen waves at 8 distinct wavevectors, on a superlattice that is at least 17 Å across.", "The electrons are smeared by 0.15 eV, which weakens any anomaly that comes from the Fermi surface.", "The sums over the modes are given whether or not the crystal survives to each temperature, and leave out anharmonicity, thermal expansion and the electrons' part.", "The k-points can move a metal's low modes far: in our tests a denser mesh raised one by half in one metal, and made a large imaginary one real in another.", "An instability that the Fermi surface causes between the calculated wavevectors could be missed, as could a weak one to a uniform strain.", "The Debye temperature is that of a Debye spectrum with the same mean frequency, and can lie far from the usual one, which rests on the sound waves.", "The dispersion's lines are in the reciprocal axes of the conventional cell, and run from Γ up to the wave that doubles the primitive cell. A point with * is interpolated, which is least sure for the lowest branches, and can make a real mode imaginary.", "Wavevectors q are in the reciprocal axes of the conventional cell. After ≡ comes the shortest equivalent one.", "The values leave out spin–orbit coupling."], "values": {"has_imaginary_modes": false, "highest_frequency_cm-1": 258, "optical_frequencies_at_gamma_cm-1": [97, 105, 116, 116, 127, 129, 129, 137, 142, 165, 165, 165, 184, 187, 187, 196, 198, 202, 217, 217, 237, 247, 254, 254], "frequencies_at_zone_boundary_cm-1": {"q = (1/2, 1/2, 0)": [44, 52, 74, 88, 98, 111, 120, 121, 126, 133, 141, 145, 147, 161, 175, 177, 183, 186, 193, 196, 211, 213, 219, 243, 246, 252, 257], "q = (0, 0, 1) ≡ (1, 0, 0)": [62, 76, 88, 98, 98, 102, 102, 117, 126, 126, 141, 145, 146, 172, 172, 173, 175, 184, 191, 191, 211, 211, 225, 247, 248, 248, 258], "q = (1/2, 0, 1/2)": [102, 104, 108, 112, 119, 120, 122, 123, 132, 140, 141, 142, 146, 152, 172, 172, 201, 207, 207, 223, 225, 229, 231, 239, 240, 242, 244]}, "dispersion_cm-1": {"(ζ, 0, 0)": {"ζ = 0": [0, 0, 0, 97, 105, 116, 116, 127, 129, 129, 137, 142, 165, 165, 165, 184, 187, 187, 196, 198, 202, 217, 217, 237, 247, 254, 254], "ζ = 1/2*": [44, 48, 66, 92, 105, 109, 112, 120, 127, 137, 142, 144, 145, 169, 171, 179, 184, 186, 189, 198, 207, 214, 220, 241, 249, 251, 256], "ζ = 1": [62, 76, 88, 98, 98, 102, 102, 117, 126, 126, 141, 145, 146, 172, 172, 173, 175, 184, 191, 191, 211, 211, 225, 247, 248, 248, 258]}, "(ζ, ζ, 0)": {"ζ = 0": [0, 0, 0, 97, 105, 116, 116, 127, 129, 129, 137, 142, 165, 165, 165, 184, 187, 187, 196, 198, 202, 217, 217, 237, 247, 254, 254], "ζ = 1/4*": [26, 34, 53, 93, 105, 108, 119, 124, 128, 134, 140, 144, 153, 163, 173, 180, 186, 189, 189, 200, 204, 216, 218, 239, 248, 252, 256], "ζ = 1/2": [44, 52, 74, 88, 98, 111, 120, 121, 126, 133, 141, 145, 147, 161, 175, 177, 183, 186, 193, 196, 211, 213, 219, 243, 246, 252, 257]}, "(0, 0, ζ)": {"ζ = 0": [0, 0, 0, 97, 105, 116, 116, 127, 129, 129, 137, 142, 165, 165, 165, 184, 187, 187, 196, 198, 202, 217, 217, 237, 247, 254, 254], "ζ = 1/2*": [103, 109, 110, 112, 112, 119, 119, 122, 136, 136, 136, 149, 149, 152, 171, 173, 198, 207, 207, 225, 228, 228, 233, 236, 241, 243, 243], "ζ = 1": [62, 76, 88, 98, 98, 102, 102, 117, 126, 126, 141, 145, 146, 172, 172, 173, 175, 184, 191, 191, 211, 211, 225, 247, 248, 248, 258]}}, "density_of_states": {"bin_width_cm-1": 20, "percent_of_modes": [0, 1, 2, 3, 6, 14, 14, 10, 8, 8, 14, 8, 12]}, "mean_frequency_cm-1": 165, "mean_frequency_by_element_cm-1": {"Ta": 142, "As": 194}, "debye_temperature_of_the_mean_frequency_K": 316, "widest_gap_cm-1": 0, "zero_point_energy_meV_per_atom": 30.7, "vibrational_free_energy_meV_per_atom": {"50 K": 30, "100 K": 27, "200 K": 9, "298 K": -21, "600 K": -153, "1000 K": -388}, "vibrational_entropy_J_per_K_mol_atoms": {"50 K": 2.7, "100 K": 10.5, "200 K": 23.9, "298 K": 33.0, "600 K": 49.9, "1000 K": 62.6}, "isochoric_heat_capacity_J_per_K_mol_atoms": {"50 K": 6.5, "100 K": 15.9, "200 K": 22.0, "298 K": 23.5, "600 K": 24.6, "1000 K": 24.8}, "isochoric_specific_heat_at_298_K_J_per_g_K": 0.176, "mean_on_site_force_constant_N_per_m": {"Ta": 238, "As": 177}, "rms_displacement_along_one_axis_at_298_K_Å": {"Ta": 0.057, "As": 0.066}, "rms_displacement_along_one_axis_at_0_K_Å": {"Ta": 0.027, "As": 0.036}, "rms_displacement_by_axis_at_298_K_Å": {"Ta": {"c": 0.059, "perpendicular to c": 0.057}, "As": {"c": 0.065, "perpendicular to c": 0.066}}}, "structure": {"cell": {"a": 9.837, "c": 3.446}, "sites": [["Ta", "2a", 0, 0, 0], ["Ta", "8h", 0.3054, 0.3686, 0], ["As", "8h", 0.0526, 0.2826, 0]], "relaxed_in": "r²SCAN", "starting_structure": "a measured one from the Crystallography Open Database"}, "ground_state": {"method": "r²SCAN", "program": "dft", "energy_above_hull_meV_per_atom": 0, "magnetic_order": "none"}, "notes_on_the_results": {"notes": ["The zone's boundary is listed only where a wave doubles the cell. The softest mode there has 77% of its kinetic energy on Ta and 23% on As, and moves the atoms mostly perpendicular to c. Ta moves furthest.", "The spectrum has no gap wider than 6 cm⁻¹."]}, "run_times": {"this_property": ["r²SCAN single point (9 atoms, 648 k-points): 22 s on 4 vCPUs (AMD EPYC).", "r²SCAN single point, 73 runs: from 26 s (9 atoms, 648 k-points) to 6.3 min (54 atoms, 108 k-points) on 16 vCPUs, summing to 2.7 h.", "phonopy, phonon spectrum and thermal properties from given force constants (9 atoms): 2 s on 4 vCPUs (AMD EPYC).", "phonopy, phonon density of states from given force constants (9 atoms): 2 s on 4 vCPUs (AMD EPYC).", "phonopy, phonon dispersion from given force constants (9 atoms): 2 s on 4 vCPUs (AMD EPYC).", "Together these used 43 vCPU-hours."]}}